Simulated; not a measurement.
{"formula": "CuSeO4·H2O", "space_group": "P-1", "property": "magnetic ground state among collinear orders", "method": {"name": "r²SCAN", "program": "dft", "known_error": "On insulators without a U in our tests, it told rightly whether a magnet has a net moment or is an antiferromagnet in 124 of 135, missed measured ordered moments by 0.4 μB on average, and gave an order to 9 of 22 that really have none. Its competing phases and elements may have used one too. Put on one zero, their energies agreed within 0.13 meV per atom in nine of ten, but about one magnetic run in fifty ended in another state."}, "notes": ["The moments are spins alone, and a site's is that within a sphere whose radius is about 0.4 of its atom's shortest bond.", "A label such as Cu1 counts that element's sites, in the structure's order."], "caution": "Some of these results are doubtful; see the notes after them.", "values": {"magnetic_order": "antiferromagnetic", "kind_of_order_is_decided_in_this_method": true, "net_moment_μB_per_formula_unit": 0.0, "site_moments_μB": {"Cu1": [0.7, -0.7], "Cu2": [0.72, -0.72], "O2": [0.05, -0.05], "O4": [0.04, -0.04], "O5": [0.06, -0.06]}, "list_of_orders": [{"order": "the ground state's order (spins opposed in none of the Cu1–Cu2 pairs at 4.02 Å, all of the Cu1–Cu1 pairs at 5.10 Å and none of the Cu1–Cu2 pairs at 5.44 Å)", "energy_meV_per_magnetic_atom": -0.8}, {"order": "parallel spins", "energy_meV_per_magnetic_atom": 0}, {"order": "spins opposed in half of the Cu1–Cu2 pairs at 4.02 Å, none of the Cu1–Cu1 pairs at 5.10 Å and none of the Cu1–Cu2 pairs at 5.44 Å", "energy_meV_per_magnetic_atom": 1.2}, {"order": "spins opposed in all of the Cu1–Cu2 pairs at 4.02 Å, all of the Cu1–Cu1 pairs at 5.10 Å and none of the Cu1–Cu2 pairs at 5.44 Å", "energy_meV_per_magnetic_atom": 1.8}]}, "structure": {"cell": {"a": 5.1, "b": 5.562, "c": 7.463, "alpha": 103.17, "beta": 106.22, "gamma": 98.03}, "sites": [["Cu", "1a", 0, 0, 0], ["Cu", "1h", 0.5, 0.5, 0.5], ["H", "2i", -0.0277, 0.3287, 0.3346], ["H", "2i", 0.0906, 0.522, 0.2331], ["Se", "2i", 0.4312, 0.1269, 0.7695], ["O", "2i", 0.1302, 0.3836, 0.2899], ["O", "2i", 0.2197, 0.8082, 0.1532], ["O", "2i", 0.3043, 0.8395, 0.6255], ["O", "2i", 0.3251, 0.1794, 0.9623], ["O", "2i", 0.3316, 0.3372, 0.6557]], "relaxed_in": "r²SCAN", "starting_structure": "a measured one from the Crystallography Open Database"}, "ground_state": {"method": "r²SCAN", "program": "dft", "energy_above_hull_meV_per_atom": 0}, "notes_on_the_results": {"notes": ["By their coarse meshes of k-points, the list's energies can be several meV off.", "Spins are parallel out to 4.02 Å, and opposed in all of the Cu1–Cu1 pairs at 5.10 Å and in all of the Cu2–Cu2 pairs at 5.10 Å. The spins form alternating (1 0 −1) layers, 4.7 Å apart.", "This is the lowest state found from 14 collinear starts. The list's distances and energies, per Cu, are from rougher runs with fewer k-points, on the structure relaxed from parallel spins. With the full k-points, and relaxed only where that promised a gain, this state lies 0.8 meV per Cu below parallel spins. Relaxing this order promised next to no gain, so its structure is the one to which the parallel start relaxed. The list leaves out further states, from +1.2 up.", "Without a U, the gap in r²SCAN of a compound with moments on an open d shell can be several times too narrow."]}}